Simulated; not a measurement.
{"formula": "CaMg2Al", "space_group": "Cmcm", "property": "Bader charges", "method": {"name": "r²SCAN, with Bader's analysis of the density", "program": "our DFT code", "known_error": "In our tests on over 100 crystals, our DFT code's and VASP's mean charges of an element differed by 0.01 e in the median, and by about 0.3 e at most, in perchlorates, where our DFT code's match a calculation with all the electrons."}, "notes": ["A Bader charge is not an oxidation state: in a salt it's usually smaller, and in an alloy it also counts how the atoms share the space.", "Our own script averages the atoms' charges, and gives any maximum of the density on a bond between two like atoms of a non-metal or metalloid to those atoms.", "Electrons between the atoms, as in an electride, count as an atom's unless the density has a maximum there."], "structure": {"cell": {"a": 4.611, "b": 11.119, "c": 7.866}, "sites": [["Ca", "4c", 0, 0.0716, 0.25], ["Mg", "8f", 0, 0.3589, 0.0564], ["Al", "4c", 0, 0.7838, 0.25]], "relaxed_in": "r²SCAN", "starting_structure": "a calculated one from the Alexandria database"}, "values": {"mean_charges_e": {"Ca": 1.31, "Mg": 0.84, "Al": -2.98}, "mean_basin_volumes_Å3": {"Ca": 16.7, "Mg": 16.0, "Al": 52.1}}, "ground_state": {"method": "r²SCAN", "program": "our DFT code", "energy_above_hull_meV_per_atom": 41, "magnetic_order": "none"}, "run_times": {"this_property": ["Our DFT code, r²SCAN single point with Bader charges (8 atoms, 480 k-points): 21 s on 4 vCPUs (AMD EPYC)."]}}